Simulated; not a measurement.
{"series": "Guests put into the same voids of amorphous Ru₄₆W₂₈N₂₆, in which only the guest changes", "guest": "Re", "host": "amorphous Ru₄₆W₂₈N₂₆", "what": "One extra Re atom, put in turn into each cell's roomiest void and the roomiest that lies 4.5 Å or more from that, and the lowest way that was found out of the place in which it comes to rest. That can be the site of a host atom, which it has pushed away. These are single hops, often uphill or with neighbours moving too, and not a path across the film.", "method": "Plane-wave PAW DFT in our DFT code, in neutral cells at the host's own lattice, with a Gaussian smearing of 0.1 eV and no vibrational terms. r²SCAN relaxed the atoms to about 0.025 eV/Å, and ran climbing-image elastic bands to 0.06, at the one k-point (¼, ¼, ¼) and without the program's default test that a top has only one unstable direction. Its energies are single points with a search for lower electronic states, on a shifted 2×2×2 mesh, with a smooth cutoff centred on 510 eV, and are extrapolated to no smearing. PBEsol and RPBE have the same structures, scaled to the host's volume in that functional, with no relaxation or search of their own, so a very low barrier can come out negative. They start from r²SCAN's state, or for a foreign guest from V to Ni afresh, with a moment on it.", "search": "The learned potential PET-MAD-S 1.6 let the guest fall, up to six times, to any lower state that it found within 2 Å or behind a barrier under 0.3 eV. It then pulled it in up to 16 directions until it rested in a well 2 Å or more away, and relaxed up to six of those paths. r²SCAN ran up to four of the lowest. From r²SCAN's start, another learned potential then made bands to up to 32 points around the guest, and r²SCAN ran up to three of the lowest. Where r²SCAN met a lower start, both searches proposed again from there, for up to six rounds in all. r²SCAN's lowest band from the last start that moves the guest 1.8 Å or more is given, with any that ends in a well preferred. In 2 of the voids a like guest's result pointed to a much lower path or site, so its path, or its whole structure with this guest in its place, was tried too, with more rounds from any lower start. ", "definitions": "The solution energy is the cell's with the guest, less the host's and that of an atom of the guest's element. Where the host relaxed to a lower state once the guest was taken out, that state is the reference (host_settled_by_eV). The barrier is the path's top over its start, and the top over the element is the sum of those two. Any settling of the glass along the path counts in its top and end. Where the guest's resting place includes the chief moves of a still lower state, which the same cell reached once a guest was taken out in another run, that one is the reference (host_settled_in_another_run_by_eV). An element's reference is its crystal, relaxed in each functional: hexagonal close-packed Re. A rate is (kT/h) exp(−barrier/kT), with that prefactor assumed, for a guest that is already at the start. It ignores the hop back, and so is no rate of diffusion. Neighbours lie within 0.45 Å of the sum of the two covalent radii. Charges and volumes are Bader's, and are null where the program warned of unstable basins at or beside the guest, and for Be, whose charges proved erratic. Moments are Hirshfeld's, and in a host that is otherwise no magnet a small one on the cell alone may be an artefact. atoms_near lists those within 3.6 Å of the guest, by their x, y and z from it in Å. band is at the one k-point, and gives each image's distance of the guest from its start in Å, and its energy in eV. Of the other bands, an unfinished one was usually stopped as too high, so its top is no saddle, and one to no well ends under 0.05 eV below its top. band's_warnings are the program's own codes. estimated_change_at_a_relaxed_volume_eV comes from the pressures and the bulk modulus, and isn't included in any value.", "lab_check": "This missed its check. It rests on three loose measurements of Cu's activation energy, with a mark of 25% on average. The last probably includes the energy of solution, and our mean top over the element is 58% under it. We found no value that we could use for amorphous Ta–N, Ta–Si–N, Ti–Si–N, W–N or a carbide. In 32 scored cases in metallic glasses the same barrier was on average 53% off, and too low in all. So these single hops' barriers and rates shouldn't be taken for those of long-range diffusion. No solution energy was checked.", "known_errors": "Sites differ, so in nitrides and carbides a case's mean solution energy has a standard error of about 0.24 eV (34% of its typical size), and its mean barrier one of 0.23 eV (18%). In other hosts those are 0.16 eV (26%) and 0.18 eV (16%). A missed path leaves a barrier too high, and a missed site leaves a solution energy too high and usually its barrier too low. A settling of the glass that no run exposed counts as binding, and leaves a solution energy too low. The later rounds of the search lowered the first round's top by over 0.1 eV in 161 of 791 voids. In 5% of hops the motion across the top is chiefly the host's, so the barrier of the guest's own step may differ. In 15 cases, a search twice as hard from another seed moved 90 solution energies by a mean of 0.24 eV (31% of their mean size): 22 down and 14 up by over 0.1 eV, and at worst by 2.0. It moved 88 barriers by a mean of 0.29 eV (22% of their mean size): 22 down and 24 up by over 0.1 eV, and at worst by 2.5. It moved those 15 cases' mean barriers by a mean of 0.16 eV (12% of their mean size). Going from the one k-point to the mesh moved 1309 barriers of voids and vacancies by a mean of 0.05 eV (5% of their mean size), and a 3×3×3 mesh then moved 16 voids' barriers by a mean of 0.02 eV (1% of their mean size). VASP's r²SCAN, on the same structures, differed from 23 barriers by a mean of 0.005 eV (0.5% of their mean size). The test of a top's order left 13 voids' barriers unchanged, 12 of them in metallic glasses. Three more, in trial cells of nitrides, gave no comparison, as the repeat found a lower start. No larger cell was tried.", "the_host": {"cells": "3 periodic cells with no surface, chosen from four or five for a low energy and no strong Bragg peak, though so small a cell can be partly ordered or demixed. Learned potentials quenched them from the melt (NEP89, under 1 GPa, at about 9 and 30 K/ps; PET-MAD-S 1.6 at about 200 K/ps), with springs to keep hot anions from pairing. The learned PET-MAD-S 1.6 annealed each briefly and kept whichever of 400 or more local disturbances, swaps of unlike atoms among them, lowered it, and r²SCAN relaxed it to about zero stress. Such a glass can still settle further, and a deposited film can be more porous, less pure or crystalline.", "atoms_in_a_cell": {"N": 28, "Ru": 50, "W": 30}, "in_r²SCAN_without_spin": {"density_g_cm3": 13.04, "one_cell's_rough_bulk_modulus_GPa": 260, "states_at_the_Fermi_level_per_eV_and_atom": 0.58, "mean_Bader_charges_e": {"N": -1.32, "Ru": -0.07, "W": 1.34}}}, "over_the_voids": {"solution_energy_eV": {"count": 6, "mean": {"r²SCAN": 0.72, "PBEsol": 0.58, "RPBE": 0.9}, "r²SCAN's_range": [-0.14, 1.54], "r²SCAN's_standard_error": 0.28, "methods'_agreement_beyond_0.05_eV": {"on_each_member's_sign": {"agree": 4, "disagree": 0, "too_close_to_tell": 2}, "on_each_pair's_order": {"agree": 13, "disagree": 1, "too_close_to_tell": 1}}}, "barrier_eV": {"count": 6, "mean": {"r²SCAN": 1.55, "PBEsol": 1.62, "RPBE": 1.43}, "r²SCAN's_range": [0.5, 2.17], "r²SCAN's_standard_error": 0.26, "methods'_agreement_beyond_0.05_eV": {"on_each_member's_sign": {"agree": 6, "disagree": 0}, "on_each_pair's_order": {"agree": 13, "disagree": 0, "too_close_to_tell": 2}}}, "top_over_the_element_eV": {"count": 6, "mean": {"r²SCAN": 2.27, "PBEsol": 2.2, "RPBE": 2.33}, "r²SCAN's_range": [1.67, 3.49], "r²SCAN's_standard_error": 0.31, "methods'_agreement_beyond_0.05_eV": {"on_each_member's_sign": {"agree": 6, "disagree": 0}, "on_each_pair's_order": {"agree": 12, "disagree": 2, "too_close_to_tell": 1}}}}, "voids": [{"cell": 1, "solution_energy_eV": {"r²SCAN": -0.04, "PBEsol": 0.07, "RPBE": 0.29}, "barrier_eV": {"r²SCAN": 1.71, "PBEsol": 1.81, "RPBE": 1.49}, "top_over_the_element_eV": {"r²SCAN": 1.67, "PBEsol": 1.87, "RPBE": 1.79}, "end_over_start_eV": {"r²SCAN": 0.74, "PBEsol": 0.65, "RPBE": 0.53}, "log10_of_the_hop's_rate_per_s": {"100 °C": {"r²SCAN": -10.3, "PBEsol": -11.5, "RPBE": -7.2, "spread": 4.3}, "400 °C": {"r²SCAN": 0.3, "PBEsol": -0.4, "RPBE": 2.0, "spread": 2.4}}, "in_r²SCAN": {"start's_distance_from_the_void_Å": 0.7, "at_the_start": {"neighbours": {"N": {"count": 4, "shortest_Å": 1.97, "mean_Å": 2.07}, "Ru": {"count": 4, "shortest_Å": 2.54, "mean_Å": 2.79}, "W": {"count": 6, "shortest_Å": 2.84, "mean_Å": 3.17}}, "charge_e": 1.19, "volume_Å³": 13.2, "moment_μB": 0.0, "atoms_near": "N 1.91 -0.21 -0.45; N -0.65 -1.42 -1.29; N -0.01 1.52 -1.50; N -2.13 0.23 0.02; Ru -1.44 1.36 1.59; Ru 0.32 -0.50 2.71; Ru -0.26 -2.79 0.34; W 2.06 -1.53 1.22; W -2.01 1.59 -1.52; W 0.38 2.99 -0.14; Ru 2.63 1.34 0.63; W -2.61 -1.68 -0.65; N 1.65 -2.74 -0.44; W 0.65 0.93 -3.26; W 0.83 2.13 2.70"}, "host_atoms_displaced_over_1_Å_at_the_start": {"N": 1}, "rise_in_the_cell's_pressure_on_insertion_GPa": 0.92, "estimated_change_at_a_relaxed_volume_eV": {"solution_energy": -0.01, "barrier": -0.05}, "at_the_top": {"neighbours": {"N": {"count": 3, "shortest_Å": 2.05, "mean_Å": 2.25}, "Ru": {"count": 6, "shortest_Å": 2.44, "mean_Å": 2.7}, "W": {"count": 3, "shortest_Å": 2.69, "mean_Å": 3.03}}, "charge_e": 0.79, "volume_Å³": 14.2, "moment_μB": 0.0, "atoms_near": "N -1.25 1.33 -0.93; N 0.08 -0.91 -1.88; Ru 0.90 -2.26 -0.09; Ru -0.53 2.39 0.71; N 2.40 0.67 -0.81; Ru -0.24 -1.42 2.21; Ru 1.11 0.84 2.25; W -2.02 -0.50 -1.71; Ru -1.75 -2.23 0.42; W 2.71 -0.43 0.83; Ru -1.95 0.67 2.32; N 2.76 -1.87 -0.86; W -3.18 1.53 -0.22"}, "moving_most_across_the_top": "the guest", "at_the_end": {"neighbours": {"N": {"count": 2, "shortest_Å": 2.14, "mean_Å": 2.15}, "Ru": {"count": 7, "shortest_Å": 2.49, "mean_Å": 2.71}, "W": {"count": 3, "shortest_Å": 2.6, "mean_Å": 3.08}}, "charge_e": 0.6, "volume_Å³": 15.2, "moment_μB": 0.0}, "jump_Å": 2.27, "neighbours_left_behind": 7, "other_atoms_that_moved_over_1_Å": ["N 1.2"], "band": [[0.0, 0.0], [0.2, 0.27], [0.8, 1.23], [1.5, 1.76], [1.7, 1.31], [1.8, 0.96], [1.9, 1.22], [2.0, 1.29], [2.1, 1.24], [2.3, 1.0], [2.3, 0.8]], "other_bands'_tops_eV": ["1.79", "2.08 (unfinished)", "2.44 (unfinished)", "2.59 (unfinished)", "3.55 (unfinished)"], "moved_with_spin": false, "rise_in_the_cell's_pressure_from_start_to_top_GPa": 1.07}}, {"cell": 1, "solution_energy_eV": {"r²SCAN": 0.69, "PBEsol": 0.51, "RPBE": 0.94}, "barrier_eV": {"r²SCAN": 1.05, "PBEsol": 1.02, "RPBE": 0.95}, "top_over_the_element_eV": {"r²SCAN": 1.74, "PBEsol": 1.53, "RPBE": 1.89}, "end_over_start_eV": {"r²SCAN": -0.37, "PBEsol": -0.23, "RPBE": -0.28}, "log10_of_the_hop's_rate_per_s": {"100 °C": {"r²SCAN": -1.3, "PBEsol": -0.8, "RPBE": 0.0, "spread": 1.3}, "400 °C": {"r²SCAN": 5.3, "PBEsol": 5.5, "RPBE": 6.0, "spread": 0.7}}, "in_r²SCAN": {"start's_distance_from_the_void_Å": 0.7, "at_the_start": {"neighbours": {"N": {"count": 4, "shortest_Å": 2.0, "mean_Å": 2.04}, "Ru": {"count": 4, "shortest_Å": 2.42, "mean_Å": 2.76}, "W": {"count": 5, "shortest_Å": 2.96, "mean_Å": 3.28}}, "charge_e": 1.28, "volume_Å³": 13.7, "moment_μB": 0.0, "atoms_near": "N -0.61 -0.80 -1.73; N 0.61 0.22 1.92; N 1.32 -1.57 -0.11; N -1.99 0.47 0.25; Ru 1.14 2.04 -0.60; Ru -1.42 0.34 2.20; Ru -0.89 1.11 -2.51; W -2.55 -1.01 -1.13; W -1.93 2.33 -0.52; Ru 1.05 -0.49 -2.89; W 2.18 1.24 2.19; N -2.48 -2.19 0.74; W 3.23 -1.15 -0.45; N 0.55 -2.37 2.53; N 1.81 2.82 1.18; W 1.22 -3.20 0.95"}, "host_atoms_displaced_over_1_Å_at_the_start": {}, "rise_in_the_cell's_pressure_on_insertion_GPa": 0.63, "estimated_change_at_a_relaxed_volume_eV": {"solution_energy": -0.01, "barrier": 0.0}, "at_the_top": {"neighbours": {"N": {"count": 2, "shortest_Å": 1.93, "mean_Å": 1.96}, "Ru": {"count": 5, "shortest_Å": 2.42, "mean_Å": 2.84}, "W": {"count": 4, "shortest_Å": 2.77, "mean_Å": 3.26}}, "charge_e": 0.96, "volume_Å³": 15.9, "moment_μB": 0.0, "atoms_near": "N -0.79 -1.26 -1.23; N 0.40 -0.34 1.92; Ru 2.19 1.00 -0.15; Ru -1.58 -0.24 2.23; Ru -1.34 0.36 -2.37; W -2.28 1.54 -0.30; N 1.24 -2.48 -0.10; N -2.74 -0.25 0.57; Ru 0.63 -1.25 -2.68; N 1.56 2.19 1.42; Ru 1.43 1.19 -2.70; W 2.00 0.59 2.60; W -2.75 -1.73 -0.97; N 3.25 -0.35 1.03; W 3.02 -1.83 -0.32; W -0.25 2.99 -1.97; N -1.71 3.09 0.67"}, "moving_most_across_the_top": "the guest", "at_the_end": {"neighbours": {"N": {"count": 3, "shortest_Å": 1.96, "mean_Å": 2.06}, "Ru": {"count": 4, "shortest_Å": 2.65, "mean_Å": 2.74}, "W": {"count": 5, "shortest_Å": 2.7, "mean_Å": 2.97}}, "charge_e": 0.67, "volume_Å³": 16.0, "moment_μB": 0.0}, "jump_Å": 2.81, "neighbours_left_behind": 8, "other_atoms_that_moved_over_1_Å": ["Ru 1.4"], "band": [[0.0, 0.0], [0.4, 0.54], [0.8], [1.3, 0.98], [1.3, 0.28], [1.3, 0.11], [1.5, 0.76], [1.9, 0.58], [2.6, 0.48], [2.8, 0.01], [2.8, -0.33]], "other_bands'_tops_eV": ["1.25", "1.60", "1.82 (unfinished)", "1.87 (unfinished)", "1.88 (unfinished)"], "moved_with_spin": false, "rise_in_the_cell's_pressure_from_start_to_top_GPa": -0.04}}, {"cell": 2, "took_the_site_of_a_host_atom": "W", "solution_energy_eV": {"r²SCAN": 1.54, "PBEsol": 1.29, "RPBE": 1.55}, "barrier_eV": {"r²SCAN": 1.95, "PBEsol": 2.21, "RPBE": 1.9}, "top_over_the_element_eV": {"r²SCAN": 3.49, "PBEsol": 3.5, "RPBE": 3.45}, "end_over_start_eV": {"r²SCAN": 0.79, "PBEsol": 0.82, "RPBE": 0.7}, "log10_of_the_hop's_rate_per_s": {"100 °C": {"r²SCAN": -13.4, "PBEsol": -17.0, "RPBE": -12.7, "spread": 4.3}, "400 °C": {"r²SCAN": -1.5, "PBEsol": -3.4, "RPBE": -1.1, "spread": 2.3}}, "in_r²SCAN": {"start's_distance_from_the_void_Å": 2.3, "at_the_start": {"neighbours": {"N": {"count": 3, "shortest_Å": 2.0, "mean_Å": 2.04}, "Ru": {"count": 7, "shortest_Å": 2.53, "mean_Å": 2.93}, "W": {"count": 5, "shortest_Å": 2.92, "mean_Å": 3.16}}, "charge_e": 1.03, "volume_Å³": 14.0, "moment_μB": 0.0, "atoms_near": "N -1.70 -0.14 -1.05; N 1.34 1.51 0.00; N -1.27 0.66 1.53; Ru 1.92 -1.65 -0.03; Ru 0.13 2.40 -1.32; Ru 0.62 -1.62 2.20; Ru -0.62 -2.72 0.38; W -2.74 -0.70 0.70; Ru 1.50 0.20 -2.61; W 0.19 0.71 2.94; W -1.03 2.70 1.30; Ru -1.20 0.53 -2.89; W 3.12 0.76 -0.56; Ru 2.76 -0.11 2.01; W -2.74 1.76 -1.04; Ru -2.36 -1.85 -1.93"}, "host_atoms_displaced_over_1_Å_at_the_start": {"W": 1}, "rise_in_the_cell's_pressure_on_insertion_GPa": 2.62, "estimated_change_at_a_relaxed_volume_eV": {"solution_energy": -0.12, "barrier": -0.13}, "at_the_top": {"neighbours": {"N": {"count": 2, "shortest_Å": 2.01, "mean_Å": 2.07}, "Ru": {"count": 5, "shortest_Å": 2.27, "mean_Å": 2.83}, "W": {"count": 4, "shortest_Å": 2.7, "mean_Å": 3.06}}, "charge_e": 0.77, "volume_Å³": 15.0, "moment_μB": 0.0, "atoms_near": "N 0.33 1.93 -0.43; N -1.84 0.77 0.79; Ru -0.87 -1.23 -1.70; Ru -0.47 -1.56 1.95; Ru 2.16 0.18 1.46; W -0.51 0.89 2.50; W 2.13 1.28 -1.13; N -2.59 -0.13 -1.77; Ru -1.62 -2.86 -0.06; W -1.55 2.84 0.65; N 0.05 2.70 2.03; Ru -0.62 2.72 -1.97; Ru 0.82 0.51 -3.30; Ru 1.54 2.97 0.89; N 3.49 0.06 -0.26; W -3.49 -0.53 0.01; Ru 1.94 -2.55 1.56"}, "moving_most_across_the_top": "the guest", "at_the_end": {"neighbours": {"Ru": {"count": 9, "shortest_Å": 2.31, "mean_Å": 2.81}, "W": {"count": 2, "shortest_Å": 2.74, "mean_Å": 2.8}}, "charge_e": 0.22, "volume_Å³": 15.9, "moment_μB": 0.0}, "jump_Å": 2.05, "neighbours_left_behind": 8, "other_atoms_that_moved_over_1_Å": ["Ru 2.5", "N 1.0"], "band": [[0.0, 0.0], [0.1, 0.1], [0.1, 1.51], [0.3, 1.68], [0.7, 1.67], [0.7, 1.86], [1.0, 2.12], [1.2, 2.03], [1.2, 1.89], [1.7, 1.41], [2.0, 0.81]], "other_bands'_tops_eV": ["2.88", "3.50", "3.52 (unfinished)", "4.00 (unfinished)", "5.22 (unfinished)"], "moved_with_spin": false, "rise_in_the_cell's_pressure_from_start_to_top_GPa": 1.21}}, {"cell": 2, "solution_energy_eV": {"r²SCAN": 0.98, "PBEsol": 0.79, "RPBE": 0.98}, "barrier_eV": {"r²SCAN": 1.91, "PBEsol": 1.9, "RPBE": 1.75}, "top_over_the_element_eV": {"r²SCAN": 2.89, "PBEsol": 2.7, "RPBE": 2.72}, "end_over_start_eV": {"r²SCAN": 1.7, "PBEsol": 1.83, "RPBE": 1.6}, "log10_of_the_hop's_rate_per_s": {"100 °C": {"r²SCAN": -12.9, "PBEsol": -12.8, "RPBE": -10.7, "spread": 2.2}, "400 °C": {"r²SCAN": -1.2, "PBEsol": -1.1, "RPBE": 0.1, "spread": 1.3}}, "in_r²SCAN": {"start's_distance_from_the_void_Å": 0.7, "at_the_start": {"neighbours": {"N": {"count": 1, "shortest_Å": 2.03, "mean_Å": 2.03}, "Ru": {"count": 8, "shortest_Å": 2.52, "mean_Å": 2.78}, "W": {"count": 3, "shortest_Å": 2.65, "mean_Å": 2.71}}, "charge_e": 0.32, "volume_Å³": 14.4, "moment_μB": 0.0}, "host_atoms_displaced_over_1_Å_at_the_start": {"N": 2, "Ru": 1}, "rise_in_the_cell's_pressure_on_insertion_GPa": 2.43, "estimated_change_at_a_relaxed_volume_eV": {"solution_energy": -0.1, "barrier": -0.14}, "at_the_top": {"neighbours": {"N": {"count": 1, "shortest_Å": 2.03, "mean_Å": 2.03}, "Ru": {"count": 7, "shortest_Å": 2.34, "mean_Å": 2.72}, "W": {"count": 3, "shortest_Å": 2.87, "mean_Å": 3.27}}, "charge_e": 0.46, "volume_Å³": 16.4, "moment_μB": 0.0, "atoms_near": "N -0.12 1.89 -0.73; Ru 0.05 0.81 2.20; Ru 1.03 -2.15 -0.29; Ru -0.38 0.69 -2.39; Ru -1.62 2.26 0.66; W -2.71 0.49 -0.83; Ru 2.30 -0.59 1.62; Ru 0.18 -1.94 2.21; Ru 2.90 1.12 -0.28; N -0.31 -1.46 -3.00; N 2.58 0.53 -2.09; W 1.59 -1.13 -2.74; N -2.98 -1.68 -0.52; W -2.07 -1.87 -2.21"}, "moving_most_across_the_top": "the guest", "at_the_end": {"neighbours": {"N": {"count": 1, "shortest_Å": 2.04, "mean_Å": 2.04}, "Ru": {"count": 7, "shortest_Å": 2.31, "mean_Å": 2.66}, "W": {"count": 3, "shortest_Å": 3.24, "mean_Å": 3.32}}, "charge_e": 0.57, "volume_Å³": 15.6, "moment_μB": 0.0}, "jump_Å": 2.26, "neighbours_left_behind": 6, "other_atoms_that_moved_over_1_Å": ["N 1.0", "Ru 1.0"], "band": [[0.0, 0.0], [0.0, 0.28], [0.3, 0.5], [0.7, 0.48], [1.2, 1.48], [1.9, 1.89], [2.3, 1.79]], "other_bands'_tops_eV": ["2.08", "2.47 (unfinished)", "2.69 (unfinished)", "2.84 (unfinished)"], "moved_with_spin": false, "rise_in_the_cell's_pressure_from_start_to_top_GPa": 1.3}}, {"cell": 3, "solution_energy_eV": {"r²SCAN": 1.29, "PBEsol": 1.06, "RPBE": 1.62}, "barrier_eV": {"r²SCAN": 0.5, "PBEsol": 0.55, "RPBE": 0.29}, "top_over_the_element_eV": {"r²SCAN": 1.79, "PBEsol": 1.62, "RPBE": 1.91}, "end_over_start_eV": {"r²SCAN": 0.1, "PBEsol": 0.29, "RPBE": -0.07}, "log10_of_the_hop's_rate_per_s": {"100 °C": {"r²SCAN": 6.1, "PBEsol": 5.4, "RPBE": 9.0, "spread": 3.6}, "400 °C": {"r²SCAN": 9.4, "PBEsol": 9.0, "RPBE": 11.0, "spread": 2.0}}, "host_settled_by_eV": {"r²SCAN": 0.07}, "in_r²SCAN": {"start's_distance_from_the_void_Å": 0.7, "at_the_start": {"neighbours": {"N": {"count": 3, "shortest_Å": 2.1, "mean_Å": 2.12}, "Ru": {"count": 4, "shortest_Å": 2.63, "mean_Å": 2.71}, "W": {"count": 4, "shortest_Å": 2.68, "mean_Å": 2.88}}, "charge_e": 0.8, "volume_Å³": 14.8, "moment_μB": 0.0, "atoms_near": "N 1.87 -0.61 -0.73; N -1.61 1.34 0.34; N 0.84 1.87 -0.58; Ru 0.14 -2.05 1.65; Ru -2.29 0.04 -1.31; W -1.80 0.11 1.99; Ru 0.79 0.46 2.62; Ru 1.34 0.56 -2.38; W 2.67 0.93 0.34; N -0.75 0.05 -2.75; W 1.20 -2.60 -0.59; W -0.92 2.75 -1.01; N 1.92 1.95 1.87; N -1.93 -1.84 2.04; N -2.70 -2.05 -0.84; N 1.04 -2.26 -2.53"}, "host_atoms_displaced_over_1_Å_at_the_start": {"N": 1}, "rise_in_the_cell's_pressure_on_insertion_GPa": 0.56, "estimated_change_at_a_relaxed_volume_eV": {"solution_energy": -0.01, "barrier": -0.08}, "at_the_top": {"neighbours": {"N": {"count": 4, "shortest_Å": 1.98, "mean_Å": 2.15}, "Ru": {"count": 6, "shortest_Å": 2.52, "mean_Å": 2.89}, "W": {"count": 3, "shortest_Å": 2.53, "mean_Å": 2.9}}, "charge_e": 0.93, "volume_Å³": 14.4, "moment_μB": 0.0, "atoms_near": "N -1.78 -0.44 0.74; N -0.47 1.67 -1.20; N 1.62 -0.96 -1.01; N 2.16 0.67 0.65; Ru -0.74 -2.29 0.74; W 1.80 -1.47 0.99; Ru -2.02 1.64 0.27; W 0.57 0.13 -2.55; Ru 1.73 1.98 -0.92; Ru -2.76 -0.88 -0.86; Ru 0.66 -2.57 -1.60; Ru 0.67 -0.77 3.14; W -2.13 1.43 -2.43; W 3.46 0.13 -0.98"}, "moving_most_across_the_top": "the guest", "at_the_end": {"neighbours": {"N": {"count": 3, "shortest_Å": 2.02, "mean_Å": 2.05}, "Ru": {"count": 5, "shortest_Å": 2.54, "mean_Å": 2.75}, "W": {"count": 3, "shortest_Å": 2.6, "mean_Å": 2.84}}, "charge_e": 0.83, "volume_Å³": 15.2, "moment_μB": 0.0}, "jump_Å": 2.51, "neighbours_left_behind": 8, "other_atoms_that_moved_over_1_Å": [], "band": [[0.0, 0.0], [0.0, -0.02], [0.5, 0.19], [0.7, 0.22], [1.0, 0.18], [1.5, 0.47], [2.0, 0.5], [2.4, 0.17], [2.5, 0.07]], "band's_warnings": ["neb_end_point"], "other_bands'_tops_eV": ["0.70", "0.81", "1.67 (unfinished)"], "proposed_paths_that_gave_no_band": 1, "moved_with_spin": false, "rise_in_the_cell's_pressure_from_start_to_top_GPa": 1.7}}, {"cell": 3, "took_the_site_of_a_host_atom": "Ru", "solution_energy_eV": {"r²SCAN": -0.14, "PBEsol": -0.26, "RPBE": 0.02}, "barrier_eV": {"r²SCAN": 2.17, "PBEsol": 2.23, "RPBE": 2.2}, "top_over_the_element_eV": {"r²SCAN": 2.03, "PBEsol": 1.97, "RPBE": 2.23}, "end_over_start_eV": {"r²SCAN": 1.18, "PBEsol": 1.02}, "log10_of_the_hop's_rate_per_s": {"100 °C": {"r²SCAN": -16.5, "PBEsol": -17.2, "RPBE": -16.9, "spread": 0.7}, "400 °C": {"r²SCAN": -3.1, "PBEsol": -3.5, "RPBE": -3.3, "spread": 0.4}}, "host_settled_in_another_run_by_eV": {"r²SCAN": 0.37}, "in_r²SCAN": {"start's_distance_from_the_void_Å": 2.1, "at_the_start": {"neighbours": {"N": {"count": 1, "shortest_Å": 1.93, "mean_Å": 1.93}, "Ru": {"count": 7, "shortest_Å": 2.48, "mean_Å": 2.68}, "W": {"count": 2, "shortest_Å": 2.92, "mean_Å": 3.07}}, "charge_e": 0.57, "volume_Å³": 15.7, "moment_μB": 0.0, "atoms_near": "N 0.43 -1.39 -1.27; Ru -1.88 1.61 0.07; Ru -1.90 -0.58 1.60; Ru 1.42 2.17 0.27; Ru 0.60 -1.33 2.20; Ru 0.03 1.88 -1.85; Ru -0.16 1.34 2.30; W 2.68 -0.80 0.85; N 2.85 -0.55 -1.21; Ru 0.87 -0.51 -3.03; W -0.91 -2.82 -1.28; N -2.93 1.12 -1.73"}, "host_atoms_displaced_over_1_Å_at_the_start": {"N": 2, "Ru": 2, "W": 1}, "rise_in_the_cell's_pressure_on_insertion_GPa": 1.76, "estimated_change_at_a_relaxed_volume_eV": {"solution_energy": -0.11, "barrier": 0.02}, "at_the_top": {"neighbours": {"N": {"count": 2, "shortest_Å": 2.07, "mean_Å": 2.08}, "Ru": {"count": 6, "shortest_Å": 2.33, "mean_Å": 2.74}, "W": {"count": 3, "shortest_Å": 2.65, "mean_Å": 2.87}}, "charge_e": 0.66, "volume_Å³": 14.7, "moment_μB": 0.0, "atoms_near": "N -1.30 1.55 -0.41; N 1.93 -0.80 -0.19; Ru 1.78 1.49 0.12; W 0.78 -2.53 -0.08; Ru -0.47 2.13 1.51; W -2.48 0.50 0.95; Ru 0.09 -1.05 -2.50; Ru -0.46 -0.11 2.75; Ru 0.07 2.27 -1.75; N -1.15 -2.73 0.67; N -2.92 -0.84 -0.41; Ru 2.38 -0.03 -1.97; W -1.82 -2.37 -1.29; Ru 1.78 -1.18 2.81; N -2.50 -0.74 2.44"}, "moving_most_across_the_top": "Ru, 2.3 Å from the guest", "at_the_end": {"neighbours": {"N": {"count": 3, "shortest_Å": 1.99, "mean_Å": 2.12}, "Ru": {"count": 5, "shortest_Å": 2.46, "mean_Å": 2.7}, "W": {"count": 4, "shortest_Å": 2.55, "mean_Å": 2.92}}, "charge_e": 0.76, "volume_Å³": 13.8, "moment_μB": 0.0}, "jump_Å": 2.61, "neighbours_left_behind": 6, "other_atoms_that_moved_over_1_Å": ["Ru 2.4"], "band": [[0.0, 0.0], [0.1, 0.05], [0.2, 0.09], [0.8, 1.23], [1.6, 1.45], [1.9, 1.75], [2.1, 2.13], [2.4, 1.51], [2.3, 0.83], [2.4, 1.18], [2.6, 1.08]], "band's_warnings": ["neb_end_point"], "other_bands'_tops_eV": ["4.46"], "moved_with_spin": false, "rise_in_the_cell's_pressure_from_start_to_top_GPa": -0.27}}], "run_times": ["a search for paths on the learned potential PET-MAD-S 1.6 (109 atoms): 5,105 s on 16 vCPUs (Intel Xeon).", "r²SCAN relaxations and elastic bands in our DFT code, for a guest in a void, 19 runs (109 atoms): 40 to 221 s each on one H100.", "searches for saddles and their ends with a learned potential, and not DFT, 8 runs (109 atoms): 123 to 213 s each on one shared H100.", "a search for paths on the learned potential PET-MAD-S 1.6, 3 runs (109 atoms): 1,282 to 3,328 s each on 4 vCPUs (AMD EPYC, Intel Xeon).", "searches for lower electronic states, and single points in r²SCAN, PBEsol and RPBE, in our DFT code, 8 runs (108 to 109 atoms): 50 to 111 s each on one H100.", "r²SCAN relaxation of an element's crystal in our DFT code (2 atoms): 13 s on 8 vCPUs (AMD EPYC).", "PBEsol relaxation of an element's crystal in our DFT code (2 atoms): 9 s on 8 vCPUs (AMD EPYC).", "RPBE relaxation of an element's crystal in our DFT code (2 atoms): 10 s on 8 vCPUs (AMD EPYC).", "searches for lower electronic states, and single points in r²SCAN, PBEsol and RPBE, in our DFT code, 2 runs (108 atoms): 39 to 40 s each on one H200."]}